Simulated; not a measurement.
{"reaction": "Hf(NHtBu)4 → Hf(NH2)(NHtBu)3 + Me2C=CH2", "what": "Loss of an alkene from NHtBu in tetrakis(tert-butylamido)hafnium, in the gas", "ligands": {"NHtBu": "tert-butylamido", "NH2": "amido"}, "about": "Each species is calculated as one uncharged molecule in vacuum, in its lowest form found, whatever its form in a real solid, liquid or vapour. Molecules are chosen to fill series, and some have never been made.", "series": ["Loss of an alkene from NHtBu in M(NHtBu)4, in the gas", "Loss of an alkene from X in HfX4, in the gas", "Loss of an alkene from NHtBu in Hf(NHtBu)Z3, in the gas"], "method": {"program": "The DFT code, in Gaussian basis sets, with all electrons and scalar relativity (X2C).", "structures": "Shapes, conformers and spins were searched with the learned potential OrbMol-v2. The lowest few of each spin were then relaxed in PBE0-D3(BJ), which also gave the harmonic vibrations. That used x2c-TZVPPall on C and H, and the energies' basis on other atoms.", "energies": "Single points on those structures, each with a search for lower electronic states, in x2c-TZVPPall (quadruple zeta from K on) with added diffuse functions, and with no counterpoise correction. Open shells are unrestricted, and so is a singlet where that lowers it. Each species has the spin that is lowest in ωB97M-V, which is the main method. ωB97M(2) is a double hybrid.", "thermal_terms": "An ideal gas at 1 bar, of rigid rotors with PBE0-D3(BJ)'s unscaled harmonic vibrations. The entropy of modes under about 100 cm⁻¹ is damped by Grimme's formula. Only one conformer counts, so entropies and free energies of floppy molecules are rough. All the methods share these terms, and the spin–orbit shift.", "charges_and_bond_orders": "Intrinsic charges and spin populations come from the DFT code's own form of intrinsic atomic orbitals, and bond orders are Wiberg–Mayer indices in similar orbitals.", "spin_orbit_coupling": "Its shift is that of self-consistent two-component PBE0, in a triple-zeta basis with spin–orbit core potentials on heavy atoms. A light degenerate radical has its first-order lowering instead, and a free F, Cl or Br atom has its hydride's shift plus that lowering (an atom's from the DFT code's built-in PBE atom)."}, "check_against_measurements": "This kind of step is unchecked, as the check had no such case. On 16 measured enthalpies of reductive elimination (of H2, CH4, SiH4 or a halogen, mostly from groups 13 and 14), ωB97M-V is off by a mean of 11 kJ/mol (3.7%), and passes the marks that were set beforehand.", "check_of_the_search": "Of 139 random reactions that were searched again, with 2.5 times the effort and other random starts, 0 of 263 species and 2 of 32 saddles came out over 4 kJ/mol lower. The largest fall in a barrier was 41 kJ/mol (13%). The reaction enthalpies moved by a mean of 0.1 kJ/mol (0.04%). That leaves out 1 whose repeat hadn't ended.", "products_less_reactants": {"enthalpy_at_298_K_kJ_per_mol": {"ωB97M-V": 67.8, "PBE0-D3(BJ)": 72.7, "r²SCAN-D4": 64.4, "ωB97M(2)": 71.8}, "agreement": "The 4 values agree on its sign. They span 8 kJ/mol, or 12% of ωB97M-V's.", "its_parts_kJ_per_mol": {"ωB97M-V electronic energy": 77.8, "spin–orbit shift": 0.1, "PBE0-D3(BJ) zero-point energy": -12.2, "heating to 298 K": 2.2}, "PBE0-D3(BJ)_entropy_at_298_K_J_per_mol_K": 211, "ωB97M-V_Gibbs_energy_at_1_bar_kJ_per_mol": {"298 K": 5, "500 K": -41, "700 K": -87}, "D3(BJ)_dispersion's_part_of_PBE0's_value_kJ_per_mol": 25.1}, "barrier": {"path": "One step, in the reactant's spin, in which a hydrogen moves from the alkyl group's second carbon to the ligand's donor atom, whose bond to that group breaks. No other mechanism was searched, and one may be faster.", "search": "It's the lowest found in 48 tries with the learned potential OrbMol-v2, refined in PBE0-D3(BJ). Only the potential's own saddle, which lies close by, was followed downhill to both sides.", "check_against_measurements": "This kind of step is unchecked, as the check had no such case. A check on 9 measured activation energies (of β-hydride elimination from alkyls of B, Al and Ga, and of the decay of SiH4, Si2H6 and GeH4) missed its marks, as only 5 gave a saddle in PBE0. With ωB97M-V added for such saddles, 9 of the same cases give one, and ωB97M-V is off by a mean of 10 kJ/mol (6.3%), and most on Si2H6, whose saddle lies under its products. Its changes between like molecules are 83% off, and too few are clear for a verdict.", "from_the_separate_reactants_to_the_saddle_without_tunnelling": {"enthalpy_at_298_K_kJ_per_mol": {"ωB97M-V": 291.6, "PBE0-D3(BJ)": 281.5, "r²SCAN-D4": 279.6, "ωB97M(2)": 294.1}, "agreement": "The 4 values agree on its sign. They span 14 kJ/mol, or 5% of ωB97M-V's.", "its_parts_kJ_per_mol": {"ωB97M-V electronic energy": 306.9, "spin–orbit shift": 0.0, "PBE0-D3(BJ) zero-point energy": -13.9, "heating to 298 K": -1.3}, "PBE0-D3(BJ)_entropy_at_298_K_J_per_mol_K": 2, "ωB97M-V_Gibbs_energy_at_1_bar_kJ_per_mol": {"298 K": 291, "500 K": 290, "700 K": 289}, "D3(BJ)_dispersion's_part_of_PBE0's_value_kJ_per_mol": -3.5}, "saddle_in_PBE0-D3(BJ)": {"imaginary_wavenumber_cm⁻¹": 781, "breaking": [{"bond": "C–H", "length_Å": 1.741, "order": 0.26}, {"bond": "N–C", "length_Å": 1.564, "order": 0.84}], "forming": [{"bond": "N–H", "length_Å": 1.122, "order": 0.6}], "moving_hydrogen's_intrinsic_charge_e": 0.29, "centre's_intrinsic_charge_e": 1.41, "atoms_Å": "Hf 0.000 0.000 0.000; C 0.179 4.053 -0.021; C -0.593 3.086 -0.919; C 0.206 2.813 -2.187; C -1.939 3.701 -1.290; N -0.822 1.822 -0.221; H -0.369 4.235 0.906; H 0.342 5.013 -0.517; H 1.153 3.634 0.238; H -0.355 2.157 -2.856; H 0.420 3.743 -2.717; H 1.153 2.326 -1.950; H -1.805 4.641 -1.829; H -2.529 3.910 -0.394; H -2.508 3.017 -1.924; H -1.665 1.898 0.344; C -2.157 -3.278 -1.535; C -0.804 -2.582 -1.638; C 0.161 -3.191 -0.628; C -0.246 -2.744 -3.051; N -0.960 -1.159 -1.335; H -2.564 -3.171 -0.529; H -2.068 -4.344 -1.759; H -2.868 -2.844 -2.244; H 1.136 -2.693 -0.667; H 0.331 -4.246 -0.848; H -0.238 -3.133 0.392; H 0.728 -2.258 -3.135; H -0.130 -3.799 -3.310; H -0.916 -2.287 -3.784; H -1.668 -0.747 -1.930; C 2.825 0.968 1.497; C 3.174 0.466 0.101; C 3.815 1.597 -0.701; C 4.154 -0.700 0.213; N 1.947 0.018 -0.550; H 2.055 1.745 1.454; H 3.698 1.401 1.987; H 2.471 0.146 2.124; H 3.151 2.461 -0.751; H 4.022 1.271 -1.723; H 4.759 1.914 -0.251; H 4.418 -1.074 -0.779; H 3.706 -1.520 0.777; H 5.076 -0.395 0.714; H 2.165 -0.395 -1.450; C -2.761 -0.247 1.898; C -1.681 -0.980 2.684; C -1.673 -2.486 2.594; C -1.640 -0.489 4.118; N -0.284 -0.675 2.051; H -2.761 -0.562 0.849; H -2.666 0.845 1.951; H -3.738 -0.508 2.304; H -0.136 -1.779 2.185; H -2.062 -2.970 3.491; H -2.230 -2.850 1.723; H -0.882 -1.039 4.680; H -2.605 -0.669 4.595; H -1.426 0.583 4.182; H 0.292 -0.175 2.726"}}, "rates": {"method": "Transition-state theory for this one path, with no tunnelling or recrossing. It's capped where the step or its reverse would outrun the collisions of hard spheres 5 Å across. It's the forward rate alone, in the high-pressure limit, so a small molecule at a reactor's pressure can be far slower, and a surface far faster. The rates aren't checked against measurements, and an error of 10 kJ/mol changes one 8-fold at 300 °C. The methods share their entropies, whose error can be tenfold too, and isn't in the spread.", "200 °C": {"log10_of_the_rate_per_s": {"ωB97M-V": -19.0, "PBE0-D3(BJ)": -17.9, "r²SCAN-D4": -17.7, "ωB97M(2)": -19.3}, "spread_across_methods_in_powers_of_ten": 1.6, "in_ωB97M-V": {"set_by": "the saddle", "ΔH_kJ_per_mol": 291, "log10_of_the_prefactor_of_exp(−ΔH/RT)_per_s": 13.1}}, "300 °C": {"log10_of_the_rate_per_s": {"ωB97M-V": -13.3, "PBE0-D3(BJ)": -12.4, "r²SCAN-D4": -12.2, "ωB97M(2)": -13.6}, "spread_across_methods_in_powers_of_ten": 1.3, "in_ωB97M-V": {"set_by": "the saddle", "ΔH_kJ_per_mol": 291, "log10_of_the_prefactor_of_exp(−ΔH/RT)_per_s": 13.2}}, "400 °C": {"log10_of_the_rate_per_s": {"ωB97M-V": -9.3, "PBE0-D3(BJ)": -8.5, "r²SCAN-D4": -8.4, "ωB97M(2)": -9.5}, "spread_across_methods_in_powers_of_ten": 1.1, "in_ωB97M-V": {"set_by": "the saddle", "ΔH_kJ_per_mol": 291, "log10_of_the_prefactor_of_exp(−ΔH/RT)_per_s": 13.3}}}, "species": [{"species": "Hf(NHtBu)4", "name": "tetrakis(tert-butylamido)hafnium", "formula": "C16H40HfN4", "spin": "singlet", "starts_relaxed": {"by the learned potential": 48, "by DFT, until clearly higher": 2}, "in_PBE0-D3(BJ)": {"bonds_to_the_centre": [{"ligand": "NHtBu", "count": 4, "distances_Å": {"Hf–N": 2.042}, "bond_order": 0.98, "relaxed_force_constant_N_per_m": 288, "ligand's_intrinsic_charge_e": -0.35}], "angles_degrees": {"N–Hf–N": [108, 113]}, "centre's_charge_e": {"intrinsic": 1.39, "Bader": 2.5}, "dipole_moment_D": 0.0, "highest_filled_level_eV": -6.05, "orbital_gap_eV": 5.69, "zero_point_energy_kJ_per_mol": 1441.9, "entropy_at_298_K_J_per_mol_K": 782, "strongest_harmonic_infrared_bands_[cm⁻¹,km/mol]": [[1005, 196], [1252, 644], [3035, 234], [3113, 214], [3126, 449]], "atoms_Å": "Hf 0.000 0.000 0.000; C 0.217 4.149 -0.411; C -0.631 3.010 -0.978; C 0.011 2.494 -2.261; C -2.034 3.529 -1.288; N -0.713 1.913 -0.022; H -0.207 4.509 0.529; H 0.269 4.992 -1.104; H 1.233 3.804 -0.212; H -0.600 1.711 -2.716; H 0.123 3.298 -2.990; H 1.002 2.079 -2.060; H -2.007 4.346 -2.012; H -2.514 3.902 -0.378; H -2.654 2.726 -1.691; H -1.187 2.230 0.817; C -2.343 -3.022 -1.680; C -0.952 -2.428 -1.903; C 0.064 -3.195 -1.064; C -0.582 -2.547 -3.381; N -0.927 -1.027 -1.501; H -2.612 -2.973 -0.623; H -2.388 -4.066 -2.000; H -3.092 -2.462 -2.245; H 1.076 -2.824 -1.241; H 0.048 -4.258 -1.312; H -0.156 -3.093 0.002; H 0.409 -2.124 -3.557; H -0.580 -3.589 -3.709; H -1.297 -2.000 -4.000; H -1.561 -0.495 -2.088; C 2.713 1.285 1.533; C 3.173 0.516 0.300; C 3.843 1.482 -0.677; C 4.175 -0.559 0.717; N 2.013 -0.110 -0.322; H 1.964 2.035 1.267; H 3.552 1.798 2.006; H 2.273 0.610 2.272; H 3.150 2.275 -0.964; H 4.149 0.956 -1.585; H 4.732 1.942 -0.238; H 4.515 -1.125 -0.154; H 3.710 -1.259 1.413; H 5.054 -0.120 1.197; H 2.312 -0.669 -1.114; C -2.785 -0.585 1.796; C -1.587 -1.100 2.585; C -1.715 -2.612 2.767; C -1.554 -0.425 3.955; N -0.370 -0.778 1.851; H -2.809 -1.022 0.795; H -2.746 0.502 1.693; H -3.720 -0.840 2.299; H -1.771 -3.110 1.797; H -0.846 -3.008 3.299; H -2.609 -2.872 3.340; H -0.698 -0.780 4.536; H -2.460 -0.639 4.527; H -1.459 0.656 3.842; H 0.439 -1.070 2.389"}}, {"species": "Hf(NH2)(NHtBu)3", "name": "amidotris(tert-butylamido)hafnium", "formula": "C12H32HfN4", "spin": "singlet", "starts_relaxed": {"by the learned potential": 48, "by DFT, until clearly higher": 2}, "in_PBE0-D3(BJ)": {"bonds_to_the_centre": [{"ligand": "NH2", "count": 1, "distances_Å": {"Hf–N": 2.043}, "bond_order": 1.01, "relaxed_force_constant_N_per_m": 294, "ligand's_intrinsic_charge_e": -0.38}, {"ligand": "NHtBu", "count": 1, "distances_Å": {"Hf–N": 2.046}, "bond_order": 0.94, "relaxed_force_constant_N_per_m": 286, "ligand's_intrinsic_charge_e": -0.36}, {"ligand": "NHtBu", "count": 2, "distances_Å": {"Hf–N": 2.034}, "bond_order": 1.02, "relaxed_force_constant_N_per_m": 298, "ligand's_intrinsic_charge_e": -0.34}], "angles_degrees": {"N–Hf–N": [105, 106, 108, 110, 111, 116]}, "centre's_charge_e": {"intrinsic": 1.4, "Bader": 2.5}, "dipole_moment_D": 0.31, "highest_filled_level_eV": -6.03, "orbital_gap_eV": 5.66, "zero_point_energy_kJ_per_mol": 1146.4, "entropy_at_298_K_J_per_mol_K": 703, "strongest_harmonic_infrared_bands_[cm⁻¹,km/mol]": [[609, 173], [1252, 437], [3034, 161], [3114, 169], [3125, 296]], "atoms_Å": "Hf 0.000 0.000 0.000; N 0.243 1.135 1.681; H 0.646 2.061 1.705; H 0.002 0.877 2.627; C -0.233 -4.165 0.629; C 0.512 -2.947 1.175; C -0.284 -2.341 2.326; C 1.888 -3.376 1.682; N 0.650 -1.935 0.137; H 0.306 -4.592 -0.221; H -1.230 -3.880 0.287; H -0.336 -4.944 1.388; H -0.461 -3.075 3.113; H -1.259 -1.986 1.976; H 0.263 -1.504 2.768; H 1.808 -4.128 2.472; H 2.430 -2.514 2.073; H 2.477 -3.805 0.867; H 1.165 -2.314 -0.650; C -2.117 -1.579 -2.213; C -2.913 -0.705 -1.252; C -3.800 0.247 -2.052; C -3.789 -1.593 -0.367; N -1.986 0.067 -0.434; H -1.496 -0.962 -2.869; H -1.463 -2.259 -1.664; H -2.785 -2.175 -2.838; H -4.506 -0.301 -2.681; H -3.189 0.887 -2.690; H -4.378 0.889 -1.381; H -4.354 -0.985 0.344; H -3.168 -2.287 0.202; H -4.502 -2.172 -0.959; H -2.499 0.768 0.092; C 2.743 0.295 -3.115; C 2.336 1.100 -1.881; C 3.169 0.650 -0.686; C 2.581 2.585 -2.137; N 0.927 0.874 -1.582; H 2.583 -0.771 -2.942; H 3.795 0.452 -3.366; H 2.142 0.591 -3.979; H 3.012 -0.412 -0.474; H 2.904 1.218 0.210; H 4.233 0.799 -0.876; H 1.981 2.932 -2.983; H 2.299 3.172 -1.261; H 3.631 2.782 -2.366; H 0.348 1.231 -2.332"}}, {"species": "Me2C=CH2", "name": "isobutene", "formula": "C4H8", "smiles": "C=C(C)C", "spin": "singlet"}], "run_times": ["search over shapes, conformers and spins, with the learned potential OrbMol-v2, 3 runs (12 to 61 atoms): 18 to 1,754 s each on 4 vCPUs (AMD EPYC, Intel Xeon).", "PBE0-D3(BJ) relaxations and vibrations, in the DFT code, 2 runs (49 to 61 atoms): 895 to 959 s each on 32 vCPUs (AMD EPYC).", "single points in four functionals, with PBE0's charges and bond orders, in the DFT code, 3 runs (49 to 61 atoms): 275 to 563 s each on 32 vCPUs (AMD EPYC, Intel Xeon).", "PBE0-D3(BJ) relaxations and vibrations, in the DFT code (12 atoms): 16 s on 4 vCPUs (AMD EPYC).", "single points in four functionals, with PBE0's charges and bond orders, in the DFT code (12 atoms): 53 s on 4 vCPUs (AMD EPYC).", "PBE0 single points without and with spin–orbit coupling, in the DFT code, 2 runs (61 atoms): 47 to 49 s each on 32 vCPUs (AMD EPYC, Intel Xeon).", "PBE0 single points without and with spin–orbit coupling, in the DFT code (49 atoms): 40 s on 16 vCPUs (AMD EPYC).", "PBE0 single points without and with spin–orbit coupling, in the DFT code (12 atoms): 4 s on 4 vCPUs (AMD EPYC).", "search for the saddle point, with the learned potential OrbMol-v2 (61 atoms): 4,015 s on 4 vCPUs (AMD EPYC).", "PBE0-D3(BJ) saddle search and vibrations, in the DFT code (61 atoms): 1,137 s on 32 vCPUs (AMD EPYC)."]}